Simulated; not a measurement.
{"formula": "Ba2Mn3(SeO3)6", "space_group": "P2_1/c", "property": "electric field gradients and quadrupole couplings", "method": {"name": "r²SCAN+U (U = 1.7 eV on Mn)", "program": "dft", "known_error": "In our tests on 74 crystals, none a known magnet or with a U, 83 quadrupole couplings lay typically 10% from the measured ones, but small ones can be far off, and in four salts with nearly degenerate d orbitals Fe's Mössbauer splittings were mostly 1.6 to 3 times too large."}, "notes": ["The gradients are for atoms at rest. Vzz is the tensor's principal value of largest size. A coupling is the size of eQVzz/h, for the isotope's tabulated quadrupole moment Q (Stone, IAEA, INDC(NDS)-0833, 2021). A site's number counts its element's sites in the structure's order.", "The gradients are those of the magnetic state, whose order, uneven filling of the orbitals or slight distortion can give a site a gradient or an asymmetry that the structure's symmetry forbids. Where it makes a site's atoms differ, the largest is given. An NQR line leaves out the hyperfine field of that order, which would split it.", "The remaining notes are on the crystal's structure and ground state.", "In our tests on oxides of divalent Mn or Ni, the gap in r²SCAN with a U was mostly too narrow, by up to 1.8 eV.", "r²SCAN+U can choose the wrong magnetic order, or give one to a crystal that really has none."], "caution": "Some of these results are doubtful; see the notes after them.", "values": {"sites": {"Ba": {"Vzz_1e21_V_per_m2": 4.09, "asymmetry": 0.8, "isotope": "137Ba", "quadrupole_coupling_size_MHz": 23.4, "highest_NQR_line_MHz": 12.9}, "Mn1": {"Vzz_1e21_V_per_m2": -1.2, "asymmetry": 0.98, "isotope": "55Mn", "quadrupole_coupling_size_MHz": 9.61, "highest_NQR_line_MHz": 2.55}, "Mn2": {"Vzz_1e21_V_per_m2": -1.25, "asymmetry": 0.63, "Vzz_axis": "at 74° to its shortest bond (to O)", "isotope": "55Mn", "quadrupole_coupling_size_MHz": 10.0, "highest_NQR_line_MHz": 2.81}, "Se1": {"Vzz_1e21_V_per_m2": -35.1, "asymmetry": 0.26}, "Se2": {"Vzz_1e21_V_per_m2": -36.2, "asymmetry": 0.09}, "Se3": {"Vzz_1e21_V_per_m2": -35.4, "asymmetry": 0.25}, "O1": {"Vzz_1e21_V_per_m2": 13.8, "asymmetry": 0.17, "isotope": "17O", "quadrupole_coupling_size_MHz": 8.53, "highest_NQR_line_MHz": 2.55}, "O2": {"Vzz_1e21_V_per_m2": 13.7, "asymmetry": 0.17, "isotope": "17O", "quadrupole_coupling_size_MHz": 8.49, "highest_NQR_line_MHz": 2.53}, "O3": {"Vzz_1e21_V_per_m2": 13.4, "asymmetry": 0.27, "isotope": "17O", "quadrupole_coupling_size_MHz": 8.29, "highest_NQR_line_MHz": 2.45}, "O4": {"Vzz_1e21_V_per_m2": 13.2, "asymmetry": 0.07, "isotope": "17O", "quadrupole_coupling_size_MHz": 8.2, "highest_NQR_line_MHz": 2.46}, "O5": {"Vzz_1e21_V_per_m2": 13.7, "asymmetry": 0.33, "isotope": "17O", "quadrupole_coupling_size_MHz": 8.47, "highest_NQR_line_MHz": 2.49}, "O6": {"Vzz_1e21_V_per_m2": 14.3, "asymmetry": 0.24, "isotope": "17O", "quadrupole_coupling_size_MHz": 8.87, "highest_NQR_line_MHz": 2.63}, "O7": {"Vzz_1e21_V_per_m2": 14.1, "asymmetry": 0.06, "isotope": "17O", "quadrupole_coupling_size_MHz": 8.76, "highest_NQR_line_MHz": 2.62}, "O8": {"Vzz_1e21_V_per_m2": 13.8, "asymmetry": 0.3, "isotope": "17O", "quadrupole_coupling_size_MHz": 8.56, "highest_NQR_line_MHz": 2.52}, "O9": {"Vzz_1e21_V_per_m2": 12.8, "asymmetry": 0.47, "isotope": "17O", "quadrupole_coupling_size_MHz": 7.95, "highest_NQR_line_MHz": 2.29}}}, "structure": {"cell": {"a": 5.49, "b": 9.097, "c": 17.79, "beta": 94.57}, "sites": [["Ba", "4e", 0.0195, 0.1648, 0.7965], ["Mn", "2a", 0, 0, 0], ["Mn", "4e", 0.4849, 0.5002, 0.8355], ["Se", "4e", 0.0089, 0.1405, 0.568], ["Se", "4e", 0.4963, 0.1481, 0.187], ["Se", "4e", 0.4999, 0.7042, 0.5466], ["O", "4e", 0.0908, 0.1823, 0.0793], ["O", "4e", 0.1382, 0.6078, 0.8533], ["O", "4e", 0.2378, 0.6375, 0.5769], ["O", "4e", 0.261, 0.5997, 0.2533], ["O", "4e", 0.2837, 0.0675, 0.2398], ["O", "4e", 0.2816, 0.0435, 0.5825], ["O", "4e", 0.2958, 0.0681, 0.9322], ["O", "4e", 0.3956, 0.1821, 0.3788], ["O", "4e", 0.4449, 0.1744, 0.7187]], "relaxed_in": "r²SCAN+U (U = 1.7 eV on Mn)", "starting_structure": "a measured one from the Crystallography Open Database"}, "ground_state": {"method": "r²SCAN+U", "program": "dft", "energy_above_hull_meV_per_atom": 0, "magnetic_order": "antiferromagnetic"}, "notes_on_the_results": {"notes": ["By Löwdin's projections, Mn1's d orbitals hold 5.19 electrons, and dxy + dx²−y² − (dxz + dyz)/2 − dz² is −0.01, with z along the axis of Vzz; Mn2's d orbitals hold 4.99 electrons, and dxy + dx²−y² − (dxz + dyz)/2 − dz² is −0.35, with z along the axis of Vzz. These counts move charge from anions to cations, so they compare only between sites with like neighbours, and to about 0.03 electron. A positive imbalance makes Vzz more positive, but uneven p orbitals, which aren't counted, often outweigh it.", "Where the asymmetry is near 1, Vzz's sign and axis say little.", "The remaining notes are on the crystal's structure and ground state.", "The electrons with a U may settle in several states, and this is the lowest that a search found in this cell."]}, "run_times": {"this_property": ["r²SCAN+U single point with electric field gradients (116 atoms, 24 k-points, spin-polarised): 3.9 min on 32 vCPUs (AMD EPYC).", "r²SCAN+U single point (116 atoms, 24 k-points, spin-polarised): 9.9 min on 32 vCPUs (Intel Xeon).", "Together these used 7.4 vCPU-hours."]}}